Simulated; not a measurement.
{"formula": "BaPdIn", "space_group": "P2_13", "property": "optical response and colour of a metal", "method": {"name": "r²SCAN", "program": "dft", "known_error": "In our tests on 21 metals, its reflectance near 633 nm missed the measured one by 4 percentage points in the median, but by 19 to 28 in copper, TiN and AuAl₂, and in an earlier test by 38 in VN."}, "notes": ["The spectrum is that of independent particles, without local fields or spin–orbit coupling. The free electrons' damping isn't calculated, but taken as 0.1 eV. The transitions between bands are smeared by 0.1 eV, and their lifetimes, which would smooth peaks and dips, are left out.", "A reflectance is a flat surface's at normal incidence, and the colour is that of its mirror reflection in daylight. They and ε are means over polarisations. The film is free-standing and has that mean ε, and the sunlight is AM1.5G. The sphere is far smaller than the wavelength, and a value for a range is a mean over photon energy. The dip is the lowest clear local minimum from 390 to 750 nm, and its place is only rough.", "The lowest plasmon is taken as the first energy at which ε₁ rises through zero with an ε₂ under 2, or under 5 if that zero is sharp. The strongest peak of energy loss can lie far higher. Over 8 eV ε₁ often grazes zero, so the plasmon can be many eV wide, and another zero could have counted. Its energy hasn't been tested against measurement."], "caution": "The crystal's structure or ground state is in some doubt; see the notes after the results.", "structure": {"cell": {"a": 7.226}, "sites": [["Ba", "4a", 0.0808, 0.0808, 0.0808], ["Pd", "4a", 0.8219, 0.8219, 0.8219], ["In", "4a", 0.407, 0.407, 0.407]], "relaxed_in": "r²SCAN", "starting_structure": "a calculated one from the Alexandria database"}, "values": {"unscreened_plasma_energy_of_free_electrons_eV": 2.94, "lowest_plasmon_eV": 9.14, "interband_onset_eV": null, "reflectance_percent": {"450 nm": 44, "550 nm": 53, "633 nm": 56, "650 nm": 54}, "permittivity_at_633_nm": {"ε1": -2.9, "ε2": 18}, "dip_in_reflectance": {"wavelength_nm": 390, "reflectance_percent": 38}, "interband_ε2": {"0.5 eV": 40, "0.75 eV": 18, "1 eV": 18, "1.25 eV": 18, "1.5 eV": 14, "2 eV": 17, "3 eV": 7.9, "5 eV": 2.8}, "plasmonic_quality_−ε1/ε2_at_633_nm": 0.16, "colour_CIELAB": {"L*": 77, "a*": 1, "b*": 9, "C*": 9}, "sunlight_absorbed_by_an_opaque_piece_percent": 48, "daylight_through_a_10_nm_film_percent": 34, "absorption_of_a_small_sphere_in_water_um2_per_um3": {"400 to 700 nm": 25, "700 to 1350 nm": 7.8}, "mean_interband_ε2_from_800_to_2500_nm": 19}, "ground_state": {"method": "r²SCAN", "program": "dft", "energy_above_hull_meV_per_atom": 21, "magnetic_order": "none"}, "notes_on_the_results": {"notes": ["The mean ε₁ first rises through zero at 0.94 eV, but with an ε₂ of 17 that is too damped to count as a plasmon. The lowest zero that is sharp, or has little loss, is the plasmon at 9.14 eV.", "Up to 8 eV, the mean ε₂ of the transitions between bands has local peaks of 19 at 1.8 eV and 3.5 at 6.3 eV. It is already over 1 at 0.3 eV, the lowest energy that is looked at, so no onset is given. A clear window, in which it stays under 1 just above the plasmon, is looked for only where the plasmon lies under 5 eV.", "Between 0.5 and 5 eV, a small sphere of it in water absorbs with its most prominent peak at 4.48 eV, where its cross-section for each volume is 120 μm² per μm³ and ε is −2.0 + 3.3i. The sphere's plasmon needs ε₁ near −3.5 and a small ε₂.", "The remaining notes are on the crystal's structure and ground state.", "The crystal lies 21 meV per atom above another structure of this formula, one from Alexandria in space group C2/m."]}, "run_times": {"this_property": ["r²SCAN single point with independent-particle optics (12 atoms, 250 k-points, 226 bands, k·p interpolation between the k-points): 2.7 min on 4 vCPUs (AMD EPYC)."]}}